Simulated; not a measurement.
{"formula": "RbLuO2", "space_group": "R-3m", "property": "point defect", "of": {"defect": "Zr on Lu's site"}, "method": {"name": "r²SCAN supercell at one k-point, searched from several starting structures in PBEsol, corrected for its size, and set against HSE06's band edges", "program": "VASP 6.6.1, with our DFT code for the band edges and the permittivity, and pydefect 0.10.1 for the correction"}, "notes": ["Charges from +1 to −1 were calculated, in a supercell of 48 atoms whose images lie 9.6 Å apart. There, at one mean-value k-point, away from Γ, VASP relaxed nine defect structures with PBEsol, and then, with r²SCAN, the best at each charge that the defect held. A relaxation stops, often at its first step in the second functional, once it is predicted to gain under 4 meV more in the first or 8 meV in the second, and that gain is counted. One that runs out of steps may have up to 50 meV left. The size correction (after Kumagai and Oba) uses a static permittivity of 9.8 to 16.7 by axis.", "The remaining notes are on the crystal's structure and ground state.", "The gap in r²SCAN is typically 20 to 30% too narrow, by our tests."], "caution": "Some of these results are doubtful; see the notes after them.", "structure": {"cell": {"a": 3.4, "c": 19.464}, "sites": [["Rb", "3a", 0, 0, 0], ["Lu", "3b", 0, 0, 0.5], ["O", "6c", 0, 0, 0.2246]], "relaxed_in": "r²SCAN", "starting_structure": "a measured one from the Crystallography Open Database"}, "values": {"host_band_gap_eV": 5.02, "stable_charges": [1, 0], "further_charges_may_be_stable": true, "transition_levels": [{"charges": "+1/0", "above_valence_band_eV": 4.38, "below_conduction_band_eV": 0.63, "kind": "electron localised at the defect"}], "formation_energy_with_fermi_level_at_valence_band_top_eV": {"+1": -3.21, "0": 1.17}, "formation_energy_with_fermi_level_in_mid_gap_eV": -0.7, "growth_for_these_energies": {"favours_the_defect": "most", "chemical_potentials_from_elements_at_0_K_eV": {"Zr": -3.18, "Lu": -3.25}, "in_equilibrium_with": ["elemental Rb", "solid Lu₂O₃ from the Materials Project", "solid Rb₂ZrO₃ from the Materials Project"]}, "unpaired_electrons": {"+1": 0, "0": 1}, "capture_of_a_carrier": {"charge_before": 0, "captures": "hole", "zero_phonon_line_eV": 4.38, "relaxation_energy_eV": 0.96, "mean_phonon_energy_meV": 59, "huang_rhys_factor": 16.3, "classical_barrier_to_nonradiative_capture_eV": 3.04, "emission_peak_if_radiative_eV": 3.42, "emission_width_at_300_K_eV": 0.62}}, "ground_state": {"method": "r²SCAN", "program": "our DFT code", "energy_above_hull_meV_per_atom": 0, "magnetic_order": "none"}, "notes_on_the_results": {"notes": ["Aligned by the mean electrostatic potential, HSE06's valence-band top lies 0.94 eV below r²SCAN's, and its conduction-band bottom 0.29 eV above r²SCAN's, whose gap is 3.78 eV with the supercell's settings. Unless it is said below, a deep level stays put while those edges move, so its depth changes by that edge's shift.", "At the level (+1/0) the electron is localised on a single Zr (one with 6 O neighbours). Its energy is taken from the orbital that it fills, in the distorted cell with that orbital empty, since r²SCAN would spread it out, and moves with the conduction-band bottom from r²SCAN to HSE06. It isn't known whether the defect can turn negative, since no starting structure put a second electron into the first one's distortion.", "At a charge of +1, it has 6 O at 2.15 Å, where Lu had 6 O at 2.26 Å. At a charge of 0 the defect has the localised electron. 64% of its orbital is on one Zr. The Zr's 6 bonds to O, of 2.15 Å, lengthen by between 0.06 and 0.10 Å.", "At a charge of 0 the defect can capture a hole from the valence-band top, which frees 4.38 eV. The atoms then move, by 1.8 amu^½ Å in mass-weighted distance, and give 0.96 eV to phonons, so the emission peaks at 3.42 eV. Of that relaxation, 0.44 eV is the correction for the cell's size, mostly for the ions' polarisation beyond it. The motion and its forces are only those within the cell. By the forces that set off that motion, the phonons' mean energy is 59 meV, and so the Huang–Rhys factor is 16. That makes the band 0.56 eV wide at half its height in the cold, and 0.62 eV at 300 K. The two states' parabolas cross 3.0 eV up, which is the classical barrier to capture without light. Any error in HSE06's gap passes into these energies. Stiff modes rule the phonons' mean energy, so the Huang–Rhys factor is a lower bound. This isn't the light of a transition within Zr's own d or f shells, which wasn't calculated. In our tests in GaN, this method's emission peaks were 0.15 to 0.9 eV too low.", "Where Zr has a partly filled d or f shell, its levels are less sure, since r²SCAN misplaces such a shell. At a charge of −1 the extra electrons spread widely from each of the search's usual starting structures that settled in PBEsol, whose conduction band lies too low. So three distorted starting structures were relaxed again at a k-point where that band lies 0.33 eV higher. None gave a settled structure with those electrons localised in the gap. A DX centre isn't ruled out.", "O₂ is taken as no richer than at 1000 K and 1 bar, and all else is at 0 K. With the Fermi level less than 3.21 eV above the valence-band top its energy is below zero, so it would form until it had pushed the Fermi level back.", "Only the nearest neighbours are listed, so longer bonds may be left out. HSE06 often makes so wide a gap too narrow, by a few tenths of an eV or, in the widest, by over 2 eV, so levels may lie further from one edge or both than is given, and one just inside the true gap may be missed. The edges' error also passes into the formation energies of charged states, and of those with a shallow or localised carrier.", "Another form of this crystal is 2 meV per atom lower, so this one may be unstable to a distortion that this supercell can't hold."], "on_the_method": {"known_error": "Twenty donors' levels were 0.15 eV from measured ones on average, but the seven deeper than 0.1 eV were 0.4 off and the worst 1.4; formation energies were 0.5 eV off for Schottky and Frenkel pairs, nearly all in halides, and a like calculation of neutral oxygen vacancies was 0.8 eV off."}}, "run_times": {"this_property": ["Our DFT code, r²SCAN single point (4 atoms, 196 k-points): 6 s on 4 vCPUs (Intel Xeon).", "Our DFT code, HSE06 single point with band energies (4 atoms, 100 k-points, bands at 1 k-point): 11 s on 16 vCPUs (Intel Xeon).", "Our DFT code, r²SCAN single point with band energies (4 atoms, 432 k-points, bands at 4 k-points): 5 s on 4 vCPUs (Intel Xeon).", "Our DFT code, r²SCAN DFPT Γ-point phonons, permittivity and Born charges with their ground state (4 atoms, 196 k-points, further k-points of its own for the field's response): 21 s on 4 vCPUs (AMD EPYC).", "pydefect, finite-size charge corrections, 13 runs: 2 to 4 s each on 4 vCPUs (Intel Xeon), summing to 31 s.", "Its runs, timed or not, include those on the perfect crystal, and any on an element, but not those behind its hull of competing phases."]}}